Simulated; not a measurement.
{"material": "monolayer SnS₂ on Sc(10-10)", "family": "contacts to monolayer semiconductors", "design": {"channel": "SnS2", "contact": "Sc", "face": "(10-10)"}, "system": "monolayer SnS₂ on Sc(10-10)", "channel": "SnS₂", "contact": "Sc", "contact_structure": "hcp", "contact_face": "(10-10)", "method": "One unstrained sheet on a slab of the contact, relaxed in r²SCAN+rVV10 by our DFT code, with 0.1 eV of Gaussian smearing, from a structure that the learned potential PET-MAD had chosen and relaxed. The free sheet's HSE06 band edges, with spin–orbit shifts from r²SCAN in VASP, are placed by the electrostatic potential at the sheet's innermost atoms. The values are the cells' weighted mean.", "check_against_measurements": {"summary": "Against published spectra of 18 monolayers on clean conductors (such as those of Bruix et al.), hole barriers were 0.20 eV off (root mean square, and 0.64 at worst), and the change from one channel to another 0.13 eV off, while three monolayer transistors' electron barriers (Xing et al. and Liu et al.) were 0.16 to 0.63 eV under the calculated ones. The change from one contact to another is much less sure: in those spectra it was 0.23 eV off, no better than predicting no change (0.20), and in devices, mostly of thicker flakes that were calculated as one sheet, it was 0.34 eV off against 0.42, a gain that rests on one laboratory's series, with only 5 of 14 large calculated changes measured at half their size or more. One more measured contact gave no result, as its relaxation didn't settle. A later comparison, with one spectrum each of MoSSe, WSSe, PtTe₂, phosphorene, arsenene and PbI₂ (such as that of Sakano et al.), was worse: their hole barriers were 0.38 eV off (0.73 for phosphorene), and a change of channel 0.41 eV, against 0.73 for predicting none. Beyond those, only the dichalcogenides of Mo and W, PtSe₂, InSe and GaSe were compared. The other properties, the metallic compounds and most of the other contacts weren't.", "properties": {"electron barrier": {"bar": "missed, with an error of 0.23 eV in a change of contact in spectra, against 0.20 for predicting no change, though it met the bar in devices and, over all the spectra, for a change of channel", "least_change_taken_as_resolved": "0.45 eV"}, "hole barrier": {"bar": "missed, with an error of 0.23 eV in a change of contact in spectra, against 0.20 for predicting no change, though it met the bar in devices and, over all the spectra, for a change of channel", "least_change_taken_as_resolved": "0.45 eV"}}, "failed": {"a barrier's change between two contacts, against spectra": "an error in a change of 0.23 eV, against a bar of 0.40 and 0.20 for predicting no change, though it beat that against devices"}}, "limits": "This is an ideal, clean and static contact to an undoped sheet, unlike a metal that is evaporated straight onto one. The free sheet's edges are moved rigidly, which leaves out the contact's screening of the gap and the mixing of their states. Barriers read from transistors can be far lower. Only pure Fe, Co and Ni have spin, and no charge density wave is looked for, though a contact's free top layer can relax into one. The sheet can shift one thin slab's work function by up to about 0.3 eV.", "caution": "Some of these results are doubtful; see the notes after them.", "definitions": "The electron barrier is the sheet's conduction edge less the Fermi level, and the hole barrier the Fermi level less its valence edge. The spacing is between the two facing planes of atoms. The work of separation parts the two without letting either relax.", "free_sheet": {"structure": "1T", "lattice_A": [3.655, 3.655], "ionisation_energy_eV": 7.399, "electron_affinity_eV": 4.935}, "values": {"electron_barrier_eV": 0.127, "hole_barrier_eV": 2.337, "work_function_of_slab_underside_eV": 3.633, "vacuum_level_change_on_adding_sheet_eV": 1.393, "rigid_work_of_separation_J_per_m2": 11.578, "spacing_between_outer_planes_A": -0.794}, "cells": [{"contact_thickness": "6 planes", "contact_strains": [0.0238, -0.0122], "area_A2": 138.85, "weight": 0.5, "values": {"electron_barrier_eV": 0.223, "hole_barrier_eV": 2.24, "work_function_of_slab_underside_eV": 3.59, "vacuum_level_change_on_adding_sheet_eV": 1.525, "rigid_work_of_separation_J_per_m2": 11.643, "spacing_between_outer_planes_A": -0.999}, "largest_force_eV_per_A": 0.035, "structure_from_learned_potential": {"cell_A": [[-10.966, 0.0, 0.0], [3.655, -12.662, 0.0], [0.0, 0.0, 26.972]], "symbols": ["Sn", "S", "S", "Sn", "S", "S", "Sn", "S", "S", "Sn", "S", "S", "Sn", "S", "S", "Sn", "S", "S", "Sn", "S", "S", "Sn", "S", "S", "Sn", "S", "S", "Sn", "S", "S", "Sn", "S", "S", "Sn", "S", "S", "Sc", "Sc", "Sc", "Sc", "Sc", "Sc", "Sc", "Sc", "Sc", "Sc", "Sc", "Sc", "Sc", "Sc", "Sc", "Sc", "Sc", "Sc", "Sc", "Sc", "Sc", "Sc", "Sc", "Sc", "Sc", "Sc", "Sc", "Sc", "Sc", "Sc", "Sc", "Sc", "Sc", "Sc", "Sc", "Sc", "Sc", "Sc", "Sc", "Sc", "Sc", "Sc", "Sc", "Sc", "Sc", "Sc", "Sc", "Sc"], "positions_A": [[-13.212, -22.777, 17.855], [-13.204, -20.538, 19.167], [-11.384, -21.698, 13.368], [-15.079, -19.705, 17.555], [-14.885, -17.44, 18.782], [-13.772, -18.681, 14.492], [-16.842, -16.132, 17.841], [-16.741, -14.312, 19.972], [-14.866, -15.36, 14.559], [-9.534, -22.58, 17.992], [-9.615, -20.575, 19.541], [-7.352, -21.184, 14.592], [-11.252, -19.67, 17.821], [-11.269, -17.456, 19.028], [-9.731, -18.72, 13.745], [-12.981, -16.294, 17.498], [-13.071, -14.363, 19.24], [-10.439, -15.265, 14.075], [-15.159, -13.316, 18.274], [-14.99, -11.032, 19.388], [-11.245, -11.969, 14.152], [-5.87, -22.73, 18.173], [-5.957, -20.427, 19.205], [-4.391, -21.995, 13.115], [-7.901, -19.539, 17.764], [-7.682, -17.393, 19.13], [-6.217, -18.174, 15.92], [-9.433, -16.224, 17.661], [-9.572, -14.293, 19.427], [-7.066, -14.725, 13.522], [-11.262, -13.125, 17.877], [-11.439, -11.078, 19.456], [-7.701, -12.078, 15.045], [-7.486, -13.276, 18.431], [-7.652, -10.989, 19.589], [-4.294, -12.171, 14.819], [-5.361, -1.565, 13.922], [1.377, -1.135, 15.778], [-4.391, -4.776, 14.169], [1.412, -4.13, 13.995], [-2.406, -8.066, 15.284], [2.298, -7.22, 14.541], [-2.56, -11.053, 13.6], [1.495, -10.483, 15.255], [1.778, -13.236, 13.173], [-5.969, -10.827, 13.569], [-1.493, -3.926, 12.711], [-8.089, -0.991, 12.66], [-0.387, -6.934, 12.656], [-6.935, -4.282, 12.555], [0.385, -10.064, 12.485], [-6.026, -7.659, 12.664], [-1.828, -12.662, 10.879], [3.198, -11.079, 10.879], [-4.569, -3.166, 10.879], [0.457, -1.583, 10.879], [-3.655, -6.331, 10.879], [1.371, -4.748, 10.879], [-2.741, -9.496, 10.879], [2.284, -7.914, 10.879], [0.228, -10.288, 9.72], [-5.711, -8.705, 9.72], [-2.513, -0.791, 9.72], [-4.798, -11.871, 9.72], [-1.599, -3.957, 9.72], [-7.539, -2.374, 9.72], [-0.685, -7.122, 9.72], [-6.625, -5.54, 9.72], [-2.284, -11.079, 8.127], [2.741, -9.496, 8.127], [-5.026, -1.583, 8.127], [3.655, -12.662, 8.127], [-4.112, -4.748, 8.127], [0.914, -3.166, 8.127], [-3.198, -7.914, 8.127], [1.828, -6.331, 8.127], [-0.228, -8.705, 7.0], [-6.168, -7.122, 7.0], [0.685, -11.871, 7.0], [-5.254, -10.288, 7.0], [-2.056, -2.374, 7.0], [-7.996, -0.791, 7.0], [-1.142, -5.54, 7.0], [-7.082, -3.957, 7.0]]}, "structure_after_dft": {"cell_A": [[-10.966, 0.0, 0.0], [3.655, -12.662, 0.0], [0.0, 0.0, 26.972]], "symbols": ["Sn", "S", "S", "Sn", "S", "S", "Sn", "S", "S", "Sn", "S", "S", "Sn", "S", "S", "Sn", "S", "S", "Sn", "S", "S", "Sn", "S", "S", "Sn", "S", "S", "Sn", "S", "S", "Sn", "S", "S", "Sn", "S", "S", "Sc", "Sc", "Sc", "Sc", "Sc", "Sc", "Sc", "Sc", "Sc", "Sc", "Sc", "Sc", "Sc", "Sc", "Sc", "Sc", "Sc", "Sc", "Sc", "Sc", "Sc", "Sc", "Sc", "Sc", "Sc", "Sc", "Sc", "Sc", "Sc", "Sc", "Sc", "Sc", "Sc", "Sc", "Sc", "Sc", "Sc", "Sc", "Sc", "Sc", "Sc", "Sc", "Sc", "Sc", "Sc", "Sc", "Sc", "Sc"], "positions_A": [[-13.708, -24.188, 16.864], [-13.241, -22.039, 18.32], [-11.129, -22.256, 13.615], [-15.347, -20.878, 17.486], [-14.956, -18.942, 19.194], [-13.698, -19.677, 14.789], [-16.966, -17.674, 18.234], [-16.989, -15.398, 19.313], [-13.963, -16.348, 14.577], [-9.64, -23.992, 17.863], [-9.717, -21.983, 19.444], [-7.576, -21.71, 14.759], [-11.154, -20.815, 17.633], [-11.375, -18.795, 19.188], [-10.149, -19.082, 13.574], [-13.199, -17.765, 17.756], [-13.265, -15.629, 19.088], [-10.725, -15.803, 13.727], [-15.271, -14.456, 17.694], [-15.033, -12.456, 19.123], [-11.078, -12.274, 14.217], [-5.972, -24.051, 17.705], [-5.875, -22.022, 19.218], [-4.626, -22.178, 13.157], [-7.852, -20.606, 18.34], [-7.5, -18.73, 19.862], [-7.128, -18.502, 14.746], [-9.935, -17.723, 17.332], [-9.535, -15.618, 18.643], [-6.295, -15.74, 13.229], [-11.562, -14.544, 17.598], [-11.427, -12.492, 19.138], [-7.374, -12.644, 13.174], [-7.603, -14.496, 17.327], [-7.713, -12.439, 18.919], [-3.577, -12.996, 14.37], [-5.113, -1.652, 14.734], [1.281, -1.116, 14.986], [-4.575, -5.126, 14.935], [1.925, -4.175, 15.294], [-1.679, -7.229, 15.682], [2.033, -7.602, 14.614], [-2.141, -10.873, 14.814], [2.273, -11.299, 14.89], [1.264, -13.699, 12.739], [-4.958, -11.705, 12.731], [-1.255, -4.26, 13.237], [-7.602, -2.28, 12.692], [-0.592, -7.279, 12.712], [-6.893, -5.539, 12.781], [0.301, -10.307, 12.625], [-5.931, -8.581, 12.882], [-1.828, -12.662, 11.139], [3.198, -11.079, 11.139], [-4.569, -3.166, 11.139], [0.457, -1.583, 11.139], [-3.655, -6.331, 11.139], [1.371, -4.748, 11.139], [-2.741, -9.496, 11.139], [2.284, -7.914, 11.139], [0.228, -10.288, 9.815], [-5.711, -8.705, 9.815], [-2.513, -0.791, 9.815], [-4.798, -11.871, 9.815], [-1.599, -3.957, 9.815], [-7.539, -2.374, 9.815], [-0.685, -7.122, 9.815], [-6.625, -5.54, 9.815], [-2.284, -11.079, 8.298], [2.741, -9.496, 8.298], [-5.026, -1.583, 8.298], [3.655, -12.662, 8.298], [-4.112, -4.748, 8.298], [0.914, -3.166, 8.298], [-3.198, -7.914, 8.298], [1.828, -6.331, 8.298], [-0.228, -8.705, 7.157], [-6.168, -7.122, 7.157], [0.685, -11.871, 7.157], [-5.254, -10.288, 7.157], [-2.056, -2.374, 7.157], [-7.996, -0.791, 7.157], [-1.142, -5.54, 7.157], [-7.082, -3.957, 7.157]]}}, {"contact_thickness": "8 planes", "contact_strains": [0.0238, -0.0122], "area_A2": 138.85, "weight": 0.5, "values": {"electron_barrier_eV": 0.03, "hole_barrier_eV": 2.433, "work_function_of_slab_underside_eV": 3.675, "vacuum_level_change_on_adding_sheet_eV": 1.261, "rigid_work_of_separation_J_per_m2": 11.514, "spacing_between_outer_planes_A": -0.59}, "largest_force_eV_per_A": 0.009, "structure_from_learned_potential": {"cell_A": [[-10.966, 0.0, 0.0], [3.655, -12.662, 0.0], [0.0, 0.0, 29.796]], "symbols": ["Sn", "S", "S", "Sn", "S", "S", "Sn", "S", "S", "Sn", "S", "S", "Sn", "S", "S", "Sn", "S", "S", "Sn", "S", "S", "Sn", "S", "S", "Sn", "S", "S", "Sn", "S", "S", "Sn", "S", "S", "Sn", "S", "S", "Sc", "Sc", "Sc", "Sc", "Sc", "Sc", "Sc", "Sc", "Sc", "Sc", "Sc", "Sc", "Sc", "Sc", "Sc", "Sc", "Sc", "Sc", "Sc", "Sc", "Sc", "Sc", "Sc", "Sc", "Sc", "Sc", "Sc", "Sc", "Sc", "Sc", "Sc", "Sc", "Sc", "Sc", "Sc", "Sc", "Sc", "Sc", "Sc", "Sc", "Sc", "Sc", "Sc", "Sc", "Sc", "Sc", "Sc", "Sc", "Sc", "Sc", "Sc", "Sc", "Sc", "Sc", "Sc", "Sc", "Sc", "Sc", "Sc", "Sc", "Sc", "Sc", "Sc", "Sc"], "positions_A": [[-8.246, -21.176, 20.46], [-7.952, -18.81, 21.456], [-7.531, -20.045, 17.397], [-10.037, -17.64, 20.622], [-9.645, -15.717, 22.263], [-8.795, -16.674, 17.391], [-11.51, -14.396, 21.167], [-11.503, -12.469, 22.796], [-9.795, -13.512, 17.37], [-4.35, -20.985, 20.657], [-4.358, -18.781, 21.901], [-3.511, -19.85, 17.357], [-5.994, -17.611, 20.259], [-6.089, -15.756, 22.023], [-4.388, -16.814, 15.7], [-7.924, -14.669, 20.608], [-7.874, -12.552, 22.04], [-5.427, -13.691, 16.704], [-9.891, -11.633, 20.776], [-9.915, -9.342, 21.951], [-7.824, -11.022, 18.743], [-0.682, -20.956, 21.103], [-0.627, -18.764, 22.352], [0.005, -19.278, 16.552], [-2.313, -17.898, 20.59], [-2.463, -15.805, 22.052], [-1.968, -15.108, 18.154], [-4.234, -14.452, 20.729], [-4.214, -12.656, 22.578], [-2.19, -12.139, 16.174], [-5.892, -11.506, 20.692], [-6.302, -9.394, 22.229], [-4.697, -9.827, 17.374], [-2.375, -11.604, 21.283], [-2.483, -9.287, 22.436], [-0.107, -10.437, 17.599], [-4.554, -0.128, 18.55], [-0.284, 0.221, 16.723], [-3.935, -4.267, 17.825], [0.727, -3.248, 16.604], [-5.012, -7.568, 18.374], [1.766, -6.334, 16.306], [-2.251, -9.097, 17.061], [2.008, -9.09, 17.842], [0.471, -11.897, 15.541], [-6.477, -9.008, 15.664], [-2.102, -2.414, 15.45], [-8.266, 1.095, 15.568], [-1.322, -5.831, 15.671], [-6.79, -1.963, 16.054], [0.072, -8.83, 15.273], [-5.989, -5.615, 15.694], [-1.828, -12.662, 13.657], [3.198, -11.079, 13.657], [-4.569, -3.166, 13.657], [0.457, -1.583, 13.657], [-3.655, -6.331, 13.657], [1.371, -4.748, 13.657], [-2.741, -9.496, 13.657], [2.284, -7.914, 13.657], [0.228, -10.288, 12.618], [-5.711, -8.705, 12.618], [-2.513, -0.791, 12.618], [-4.798, -11.871, 12.618], [-1.599, -3.957, 12.618], [-7.539, -2.374, 12.618], [-0.685, -7.122, 12.618], [-6.625, -5.54, 12.618], [-2.284, -11.079, 10.798], [2.741, -9.496, 10.798], [-5.026, -1.583, 10.798], [3.655, -12.662, 10.798], [-4.112, -4.748, 10.798], [0.914, -3.166, 10.798], [-3.198, -7.914, 10.798], [1.828, -6.331, 10.798], [-0.228, -8.705, 9.759], [-6.168, -7.122, 9.759], [0.685, -11.871, 9.759], [-5.254, -10.288, 9.759], [-2.056, -2.374, 9.759], [-7.996, -0.791, 9.759], [-1.142, -5.54, 9.759], [-7.082, -3.957, 9.759], [-2.741, -9.496, 8.052], [2.284, -7.914, 8.052], [-1.828, -12.662, 8.052], [3.198, -11.079, 8.052], [-4.569, -3.166, 8.052], [0.457, -1.583, 8.052], [-3.655, -6.331, 8.052], [1.371, -4.748, 8.052], [-0.685, -7.122, 7.0], [-6.625, -5.54, 7.0], [0.228, -10.288, 7.0], [-5.711, -8.705, 7.0], [-2.513, -0.791, 7.0], [-4.798, -11.871, 7.0], [-1.599, -3.957, 7.0], [-7.539, -2.374, 7.0]]}, "structure_after_dft": {"cell_A": [[-10.966, 0.0, 0.0], [3.655, -12.662, 0.0], [0.0, 0.0, 29.796]], "symbols": ["Sn", "S", "S", "Sn", "S", "S", "Sn", "S", "S", "Sn", "S", "S", "Sn", "S", "S", "Sn", "S", "S", "Sn", "S", "S", "Sn", "S", "S", "Sn", "S", "S", "Sn", "S", "S", "Sn", "S", "S", "Sn", "S", "S", "Sc", "Sc", "Sc", "Sc", "Sc", "Sc", "Sc", "Sc", "Sc", "Sc", "Sc", "Sc", "Sc", "Sc", "Sc", "Sc", "Sc", "Sc", "Sc", "Sc", "Sc", "Sc", "Sc", "Sc", "Sc", "Sc", "Sc", "Sc", "Sc", "Sc", "Sc", "Sc", "Sc", "Sc", "Sc", "Sc", "Sc", "Sc", "Sc", "Sc", "Sc", "Sc", "Sc", "Sc", "Sc", "Sc", "Sc", "Sc", "Sc", "Sc", "Sc", "Sc", "Sc", "Sc", "Sc", "Sc", "Sc", "Sc", "Sc", "Sc", "Sc", "Sc", "Sc", "Sc"], "positions_A": [[-7.035, -21.124, 20.258], [-7.18, -18.747, 21.171], [-6.978, -19.73, 17.437], [-9.4, -18.834, 19.943], [-9.456, -15.786, 20.727], [-7.956, -16.24, 17.501], [-11.382, -14.245, 20.8], [-11.176, -12.608, 22.757], [-10.032, -13.741, 17.513], [-3.859, -21.189, 20.696], [-3.871, -18.795, 21.525], [-3.084, -19.726, 17.489], [-5.408, -17.808, 19.614], [-5.701, -15.672, 21.098], [-3.725, -16.715, 14.943], [-7.536, -14.259, 20.098], [-7.556, -12.741, 22.172], [-5.002, -13.793, 17.348], [-9.521, -11.526, 21.134], [-9.355, -9.352, 22.357], [-7.235, -10.875, 16.494], [-0.285, -21.202, 21.268], [0.152, -18.901, 22.192], [0.446, -18.878, 16.898], [-1.617, -18.039, 20.548], [-2.045, -15.855, 21.826], [-1.763, -16.047, 17.88], [-3.633, -14.381, 20.272], [-3.925, -12.682, 22.237], [-2.028, -12.296, 16.307], [-5.722, -11.398, 20.909], [-5.904, -9.476, 22.599], [-3.847, -9.414, 16.692], [-1.966, -11.376, 21.274], [-2.119, -9.399, 22.657], [0.145, -10.268, 17.454], [-4.478, 0.36, 18.555], [-0.18, -0.589, 17.263], [-2.974, -3.89, 18.286], [1.343, -3.112, 16.182], [-4.603, -7.72, 18.455], [2.296, -6.104, 16.295], [-1.741, -8.405, 17.82], [2.347, -8.93, 17.832], [0.623, -12.001, 15.66], [-6.107, -8.731, 15.632], [-1.891, -2.423, 15.462], [-8.311, 0.921, 15.87], [-0.956, -5.554, 15.811], [-6.519, -1.946, 16.182], [0.117, -8.696, 15.424], [-5.44, -5.256, 16.192], [-1.828, -12.662, 13.74], [3.198, -11.079, 13.74], [-4.569, -3.166, 13.74], [0.457, -1.583, 13.74], [-3.655, -6.331, 13.74], [1.371, -4.748, 13.74], [-2.741, -9.496, 13.74], [2.284, -7.914, 13.74], [0.228, -10.288, 12.746], [-5.711, -8.705, 12.746], [-2.513, -0.791, 12.746], [-4.798, -11.871, 12.746], [-1.599, -3.957, 12.746], [-7.539, -2.374, 12.746], [-0.685, -7.122, 12.746], [-6.625, -5.54, 12.746], [-2.284, -11.079, 10.904], [2.741, -9.496, 10.904], [-5.026, -1.583, 10.904], [3.655, -12.662, 10.904], [-4.112, -4.748, 10.904], [0.914, -3.166, 10.904], [-3.198, -7.914, 10.904], [1.828, -6.331, 10.904], [-0.228, -8.705, 9.867], [-6.168, -7.122, 9.867], [0.685, -11.871, 9.867], [-5.254, -10.288, 9.867], [-2.056, -2.374, 9.867], [-7.996, -0.791, 9.867], [-1.142, -5.54, 9.867], [-7.082, -3.957, 9.867], [-2.741, -9.496, 8.137], [2.284, -7.914, 8.137], [-1.828, -12.662, 8.137], [3.198, -11.079, 8.137], [-4.569, -3.166, 8.137], [0.457, -1.583, 8.137], [-3.655, -6.331, 8.137], [1.371, -4.748, 8.137], [-0.685, -7.122, 7.145], [-6.625, -5.54, 7.145], [0.228, -10.288, 7.145], [-5.711, -8.705, 7.145], [-2.513, -0.791, 7.145], [-4.798, -11.871, 7.145], [-1.599, -3.957, 7.145], [-7.539, -2.374, 7.145]]}}], "notes_on_the_results": {"notes": ["in the first cell, the contact's top atoms have rearranged, by up to 1.84 Å over the learned potential's relaxation and DFT's, while the slab's underside was held flat, so the barriers and the step in the vacuum level include any change that this makes in the contact", "in the first cell, the contact's top layer has slid 0.7 Å out of its crystal's stacking, so the barriers and the step in the vacuum level include any change that this makes in the contact", "in the first cell, the atoms of the sheet's lowest plane lie from −1.84 to −0.20 Å over the contact's top plane, and the barriers are means over places that differ by up to 0.60 eV", "in the second cell, the contact's top atoms have rearranged, by up to 1.99 Å over the learned potential's relaxation and DFT's, while the slab's underside was held flat, so the barriers and the step in the vacuum level include any change that this makes in the contact", "in the second cell, the learned potential slid the contact's top layer out of its crystal's stacking, and DFT left it 0.8 Å out without trying the crystal's own, so the barriers and the step in the vacuum level include any change that this makes in the contact", "in the second cell, the atoms of the sheet's lowest plane lie from −2.64 to 0.29 Å over the contact's top plane, and the barriers are means over places that differ by up to 0.71 eV", "in the slab's own method the sheet's conduction edge lies at −0.10 eV from the Fermi level, so with 0.1 eV of smearing electrons enter that band and hold the Fermi level there; the electron barrier uses HSE06's edge with its spin–orbit shift, which lies at +0.23 eV from that one", "a bond in the sheet has changed by over 10%, so the barriers only say where the free sheet's edges would lie"]}, "run_times": ["starting structure from the learned potential PET-MAD, 2 runs (84 to 100 atoms): 91 to 108 s each on 16 vCPUs (AMD EPYC).", "r²SCAN+rVV10 relaxation in our DFT code, 3 runs (84 atoms): 1,742 to 3,934 s each on 16 vCPUs (AMD EPYC).", "r²SCAN+rVV10 single point in our DFT code, 2 runs (84 to 100 atoms): 156 to 162 s each on 60 vCPUs (AMD EPYC, Intel Xeon).", "r²SCAN+rVV10 single points on the whole and its two parts in our DFT code (84 atoms): 443 s on 16 vCPUs (AMD EPYC).", "r²SCAN+rVV10 relaxation in our DFT code, 3 runs (100 atoms): 628 to 2,193 s each on 60 vCPUs (AMD EPYC).", "r²SCAN+rVV10 single points on the whole and its two parts in our DFT code (100 atoms): 278 s on 60 vCPUs (Intel Xeon)."]}